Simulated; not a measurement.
{"formula": "CaEuP2O7", "space_group": "P-1", "property": "Bader charges", "method": {"name": "r²SCAN, with Bader's analysis of the density", "program": "our DFT code", "known_error": "In our tests on over 100 crystals, our DFT code's and VASP's mean charges of an element differed by 0.01 e in the median, and by about 0.3 e at most, in perchlorates, where our DFT code's match a calculation with all the electrons."}, "notes": ["Sites are numbered by element in the order of the structure's list, and are given only where an element's atoms differ by 0.05 e or more.", "A Bader charge is not an oxidation state: in a salt it's usually smaller, and in an alloy it also counts how the atoms share the space.", "Our own script averages the atoms' charges, and gives any maximum of the density on a bond between two like atoms of a non-metal or metalloid to those atoms.", "The remaining notes are on the crystal's structure and ground state.", "r²SCAN can make the volume of a compound of divalent Eu 5% too small.", "r²SCAN puts europium's filled 4f states too high, so the real gap may be much wider than r²SCAN's.", "r²SCAN can choose the wrong magnetic order, or give one to a crystal that really has none."], "caution": "The crystal's structure or ground state is in some doubt; see the notes after the results.", "values": {"mean_charges_e": {"Ca": 1.66, "Eu": 1.68, "P": 3.87, "O": -1.58}, "charges_of_unlike_sites_e": {"O1": -1.58, "O2": -1.57, "O3": -1.59, "O4": -1.62, "O5": -1.58, "O6": -1.57, "O7": -1.58}, "mean_basin_volumes_Å3": {"Ca": 12.1, "Eu": 18.6, "P": 2.8, "O": 15.5}}, "structure": {"cell": {"a": 6.833, "b": 6.828, "c": 6.872, "alpha": 65.29, "beta": 84.23, "gamma": 88.32}, "sites": [["Ca", "2i", 0.1524, 0.2664, 0.1012], ["Eu", "2i", 0.3695, 0.697, 0.2666], ["P", "2i", 0.1396, 0.1831, 0.6314], ["P", "2i", 0.3563, 0.7739, 0.7652], ["O", "2i", 0.0636, 0.9081, 0.261], ["O", "2i", 0.1366, 0.3528, 0.4027], ["O", "2i", 0.1928, 0.6495, 0.9433], ["O", "2i", 0.2575, 0.9851, 0.5993], ["O", "2i", 0.2543, 0.2439, 0.7757], ["O", "2i", 0.4336, 0.6539, 0.6338], ["O", "2i", 0.4842, 0.1584, 0.133]], "relaxed_in": "r²SCAN", "starting_structure": "a guess, made by putting other elements into another crystal's structure, and relaxing or resizing it with learned potentials"}, "ground_state": {"method": "r²SCAN", "program": "our DFT code", "energy_above_hull_meV_per_atom": 9, "magnetic_order": "ferromagnetic", "kind_of_order_is_decided_in_this_method": false}, "notes_on_the_results": {"notes": ["The remaining notes are on the crystal's structure and ground state.", "Going by its formulas, the lowest mixture of competing phases holds more trivalent Eu than the crystal does. r²SCAN binds that ion too weakly, and so puts the crystal too low against that mixture.", "The magnetic order is undecided, since the lowest states are too close to rank with confidence.", "The gap depends on the order: in r²SCAN and on the same k-points, another state, with opposed spins and no net moment, has a gap that is 0.08 eV wider."]}, "run_times": {"this_property": ["Our DFT code, r²SCAN single point with Bader charges (22 atoms, 192 k-points, spin-polarised): 1.8 min on 16 vCPUs (Intel Xeon)."]}}